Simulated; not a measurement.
{"formula": "Ba4Y2Fe2O11", "space_group": "Pmc2_1", "property": "effective masses", "method": {"name": "r²SCAN+U without spin–orbit coupling or phonons, as the bare bands' conductivity masses, averaged over each edge's carriers at 300 K", "program": "The DFT code and BoltzTraP2 26.3.1"}, "notes": ["A carrier's mass is the harmonic mean over directions.", "The distance to the next band is the least at one k-point, among the states within 0.1 eV of the edge.", "A density-of-states mass is that of one band with both spins which would hold as many carriers.", "The moments are held in their order, which a real crystal may have lost at 300 K. Another order, even of nearly the same energy, can halve or double a heavy mass.", "These masses can depend strongly on the U, and with the same U two codes differed by a quarter in one of our tests. Real carriers in such a crystal may hop as small polarons, which are left out.", "Coordinates of k are in the reciprocal axes of the conventional cell.", "The remaining notes are on the crystal's structure and ground state.", "In our tests on oxides, the gap in r²SCAN with a U missed measured ones by 0.5 eV on average, and was about as often too wide as too narrow.", "r²SCAN+U can choose the wrong magnetic order, or give one to a crystal that really has none."], "caution": "Some of these results are doubtful; see the notes after them.", "structure": {"cell": {"a": 8.117, "b": 12.127, "c": 6.06}, "sites": [["Ba", "4c", 0.2276, 0.1071, 0], ["Ba", "4c", 0.2378, 0.3685, 0.4735], ["Y", "2a", 0, 0.3738, 0.9747], ["Y", "2b", 0.5, 0.1253, 0.502], ["Fe", "2a", 0, 0.1379, 0.485], ["Fe", "2b", 0.5, 0.3408, 0.9761], ["O", "2a", 0, 0.0199, 0.2951], ["O", "2a", 0, 0.2364, 0.729], ["O", "2a", 0, 0.2534, 0.2499], ["O", "2a", 0, 0.4873, 0.698], ["O", "2b", 0.5, 0.0198, 0.7909], ["O", "2b", 0.5, 0.2529, 0.2154], ["O", "2b", 0.5, 0.2912, 0.6982], ["O", "4c", 0.2276, 0.1286, 0.5083], ["O", "4c", 0.2929, 0.3939, 0.9911]], "relaxed_in": "r²SCAN+U (U = 2.5 eV on Fe)", "starting_structure": "a measured one from the Crystallography Open Database"}, "values": {"electron_mass_mₑ": 7.0, "electron_masses_by_direction_mₑ": {"along c": 3.9, "along b": 10, "along a": 13}, "electron_density_of_states_mass_mₑ": 6.5, "effective_density_of_conduction_states_at_300_K_per_cm3": 4.1e+20, "conduction_bottom_at": "near k = (0, 0, 0.31)", "distance_to_the_next_conduction_band_of_its_spin_eV": 0.0, "distance_to_the_conduction_bottom_of_the_other_spin_eV": 0.67, "hole_mass_mₑ": 3.1, "hole_masses_by_direction_mₑ": {"along a": 2.5, "along c": 2.7, "along b": 5.3}, "hole_density_of_states_mass_mₑ": 2.5, "effective_density_of_valence_states_at_300_K_per_cm3": 1e+20, "valence_top_at": "zone-boundary point k = (0.5, 0, 0)", "distance_to_the_next_valence_band_of_its_spin_eV": 0.12, "distance_to_the_valence_top_of_the_other_spin_eV": 0.31}, "ground_state": {"method": "r²SCAN+U", "program": "dft", "energy_above_hull_meV_per_atom": 12, "magnetic_order": "ferrimagnetic"}, "notes_on_the_results": {"notes": ["HSE06 puts the conduction bottom at zone-boundary point k = (0.5, 0.5, 0), so the electrons' masses may differ from these.", "The gap of these bands, 0.66 eV, is well under HSE06's, 1.84, but HSE06 can overstate the gaps of such compounds, so either may be the nearer."], "on_the_method": {"known_error": "We have no test on magnets or on bands as narrow as its electrons' and holes', whose masses depend strongly on the functional and the U, and whose real carriers often hop as small polarons."}}, "run_times": {"this_property": ["r²SCAN+U single point with band energies, 6 runs (38 atoms, 72 k-points, spin-polarised): from 83 s (bands at 2 k-points) to 8.6 min (bands at 320 k-points) on 16 vCPUs (AMD EPYC), summing to 31 min.", "BoltzTraP2, band interpolation and Boltzmann transport (38 atoms, 9 bands, 392 irreducible k-points): 5 s on 4 vCPUs (AMD EPYC).", "Together these used 8.2 vCPU-hours."]}}